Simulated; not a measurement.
{"formula": "MnSiF6·6H2O", "space_group": "P-3", "property": "orbital make-up of the electronic states", "method": {"name": "r²SCAN+U+rVV10 (U = 1.7 eV on Mn), with Löwdin's projections of the states", "program": "our DFT code", "known_error": "In our tests on eleven compounds of Cr to Ni, VASP's U, which acts on other orbitals than our DFT code's, gave the d states 1 to 9 points more of the valence edge, in one made the lowest empty state another band's, and moved the d states' centre up by up to 0.4 eV and the anion's p down by up to 0.6 in the five where those were compared, while another choice of orbitals often changes a share by 10 to 60% of itself."}, "notes": ["Our DFT code projects the states on free atoms' orbitals, made orthogonal by Löwdin's method, and our own script averages over energy, so counts and shares are approximate.", "A shell's centre is the mean energy of the middle 80% of its filled states, over all its element's atoms, and its marks are the means around their 10% and 90% points. Its count includes its share of the bonds, so a formally empty shell has one too.", "What a shell has below the lowest energy that is counted, as in the 2s bands of N, O and F, is left out, so its count can be short.", "Energies are from the valence-band top, and states are counted down to −12 eV. A shell may have gaps between its marks, so its centre is a mean and needn't be a level. Weight in a distant band can pull a mark far out, and the centre too.", "The U lowers the filled states of the shell that it acts on and raises the empty ones, so these figures depend on its size.", "The shares of the highest filled and the lowest empty state are means over any states that are degenerate with them. Those within 0.3 eV can differ, since a flatter band nearby can outweigh that state.", "The remaining notes are on the crystal's structure and ground state.", "In our tests on oxides of divalent Mn or Ni, the gap in r²SCAN with a U was mostly too narrow, by up to 1.8 eV.", "r²SCAN+U+rVV10 can choose the wrong magnetic order, or give one to a crystal that really has none."], "caution": "Some of these results are doubtful; see the notes after them.", "values": {"filled_shells": {"Mn 3d": {"electrons_per_atom": 5.2, "centre_eV": -1.68, "lower_mark_eV": -4.9, "upper_mark_eV": 0.0}, "H 1s": {"electrons_per_atom": 0.3, "centre_eV": -8.27, "lower_mark_eV": -8.9, "upper_mark_eV": -5.8}, "Si 3p": {"electrons_per_atom": 0.6, "centre_eV": -7.29, "lower_mark_eV": -8.2, "upper_mark_eV": -6.3}, "O 2p": {"electrons_per_atom": 5.1, "centre_eV": -5.02, "lower_mark_eV": -8.7, "upper_mark_eV": -2.4}, "F 2p": {"electrons_per_atom": 5.6, "centre_eV": -5.21, "lower_mark_eV": -7.9, "upper_mark_eV": -3.6}}, "shares_within_0.3_eV_of_the_valence_band_top_percent": {"Mn 3d": 66, "O 2p": 27, "H 1s": 1, "F 2p": 1, "the rest": 5}, "shares_within_0.3_eV_of_the_conduction_band_bottom_percent": {"H 1s": 46, "O 2p": 2, "F 2p": 1, "Si 3p": 1, "the rest": 51}, "shares_of_the_highest_filled_state_percent": {"Mn 3d": 66, "O 2p": 28, "H 1s": 1, "the rest": 5}, "shares_of_the_lowest_empty_state_percent": {"H 1s": 46, "O 2p": 1, "the rest": 52}, "other_spins_edge_below_the_valence_band_top_eV": 2.22, "other_spins_edge_above_the_conduction_band_bottom_eV": 0.17, "top_and_bottom_have_opposite_spins": false}, "structure": {"cell": {"a": 9.467, "c": 9.732}, "sites": [["Mn", "1a", 0, 0, 0], ["Mn", "2d", "1/3", "2/3", 0.3153], ["H", "6g", 0.0224, 0.1919, 0.7751], ["H", "6g", 0.0166, 0.5201, 0.2104], ["H", "6g", 0.1363, 0.6185, 0.0904], ["H", "6g", 0.1375, 0.3116, 0.8881], ["H", "6g", 0.1988, 0.8442, 0.4372], ["H", "6g", 0.1665, 0.4817, 0.5449], ["Si", "1b", 0, 0, 0.5], ["Si", "2d", "1/3", "2/3", 0.8183], ["O", "6g", 0.0397, 0.2063, 0.8737], ["O", "6g", 0.1274, 0.5643, 0.1771], ["O", "6g", 0.1703, 0.4631, 0.4471], ["F", "6g", 0.0266, 0.8684, 0.3998], ["F", "6g", 0.1741, 0.5381, 0.7175], ["F", "6g", 0.2052, 0.6982, 0.918]], "relaxed_in": "r²SCAN+U+rVV10 (U = 1.7 eV on Mn)", "starting_structure": "a measured one from the Crystallography Open Database"}, "ground_state": {"method": "r²SCAN+U+rVV10", "program": "our DFT code", "energy_above_hull_meV_per_atom": 0, "magnetic_order": "ferromagnetic", "kind_of_order_is_decided_in_this_method": false}, "notes_on_the_results": {"notes": ["The rest of the states lies in shells that aren't named, such as most elements' outer s, or in no orbital, as between the atoms. At the conduction-band bottom it is so large that the named shells are a poor description. Most metals' empty p shells aren't projected on, so their neighbours' counts and shares take in part of that weight.", "The remaining notes are on the crystal's structure and ground state.", "Its volume ends 5% smaller than in the measured structure from which it began. The calculation leaves out thermal and zero-point expansion.", "The magnetic order is undecided, since the lowest states are too close to rank with confidence.", "The gap depends on the order: in r²SCAN+U+rVV10 and on the same k-points, another state, with a net moment of 1.7 μB per formula unit, has a gap that is 0.05 eV wider."]}, "run_times": {"this_property": ["Our DFT code, r²SCAN+U+rVV10 single point with density of states (78 atoms, 3×3×3 k-mesh, 294-point k-mesh for the density of states, spin-polarised): 6.3 min on 16 vCPUs (Intel Xeon)."]}}